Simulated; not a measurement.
{"formula": "Ti2CoIr2CuIn2", "space_group": "P-4m2", "property": "electric field gradients and quadrupole couplings", "method": {"name": "r²SCAN", "program": "dft", "known_error": "These runs use the DFT code's usual PAW data, as the ground state did."}, "notes": ["The gradients are for atoms at rest. Vzz is the tensor's principal value of largest size. A coupling is the size of eQVzz/h, for the isotope's tabulated quadrupole moment Q (Stone, IAEA, INDC(NDS)-0833, 2021). A site's number counts its element's sites in the structure's order.", "Spin–orbit coupling is left out, which can move the gradients at and beside Ir and In. In our tests it moved some heavy elements' by next to nothing, and Bi's in Bi₂Se₃ by over half.", "The gradients are those of the magnetic state, whose order, uneven filling of the orbitals or slight distortion can give a site a gradient or an asymmetry that the structure's symmetry forbids. Where it makes a site's atoms differ, the largest is given. An NQR line leaves out the hyperfine field of that order, which would split it.", "The remaining notes are on the crystal's structure and ground state.", "r²SCAN puts the magnetic metals Cr, Fe and Co too low in energy beside many of their compounds, so one that has been made can seem unstable, most of all where that element is among its competing phases.", "r²SCAN can give a metal moments that are too large, or that the real one lacks, and can choose the wrong order."], "caution": "Some of these results are doubtful; see the notes after them.", "values": {"sites": {"Ti": {"Vzz_1e21_V_per_m2": -0.37, "asymmetry": 0.8, "isotope": "49Ti", "quadrupole_coupling_size_MHz": 2.21, "highest_NQR_line_MHz": 0.441}, "Co": {"Vzz_1e21_V_per_m2": 0.15, "asymmetry": 0.0, "isotope": "59Co", "quadrupole_coupling_size_MHz": 1.51, "highest_NQR_line_MHz": 0.323}, "Ir1": {"Vzz_1e21_V_per_m2": 2.85, "asymmetry": 0.0, "Vzz_axis": "along c", "isotope": "191Ir", "quadrupole_coupling_size_MHz": 56.3, "highest_NQR_line_MHz": 28.2}, "Ir2": {"Vzz_1e21_V_per_m2": -3.16, "asymmetry": 0.0, "Vzz_axis": "along c", "isotope": "191Ir", "quadrupole_coupling_size_MHz": 62.4, "highest_NQR_line_MHz": 31.2}, "Cu": {"Vzz_1e21_V_per_m2": -0.15, "asymmetry": 0.0, "isotope": "63Cu", "quadrupole_coupling_size_MHz": 0.806, "highest_NQR_line_MHz": 0.403}, "In": {"Vzz_1e21_V_per_m2": -1.34, "asymmetry": 0.8, "isotope": "115In", "quadrupole_coupling_size_MHz": 25.0, "highest_NQR_line_MHz": 3.94}}}, "structure": {"cell": {"a": 4.416, "c": 6.28}, "sites": [["Ti", "2g", 0, 0.5, 0.2432], ["Co", "1a", 0, 0, 0], ["Ir", "1b", 0.5, 0.5, 0], ["Ir", "1d", 0, 0, 0.5], ["Cu", "1c", 0.5, 0.5, 0.5], ["In", "2g", 0, 0.5, 0.7489]], "relaxed_in": "r²SCAN", "starting_structure": "a calculated one from the Open Quantum Materials Database"}, "ground_state": {"method": "r²SCAN", "program": "dft", "energy_above_hull_meV_per_atom": 54, "magnetic_order": "antiferromagnetic"}, "notes_on_the_results": {"notes": ["At Ir1, a coarser mesh of k-points changes the gradient by 7%.", "By Löwdin's projections in the DFT code, Ir1's d orbitals hold 8.13 electrons, and dxy + dx²−y² − (dxz + dyz)/2 − dz² is −0.05, with z along the axis of Vzz; Ir2's d orbitals hold 8.18 electrons, and dxy + dx²−y² − (dxz + dyz)/2 − dz² is +0.05, with z along the axis of Vzz. These counts move charge from anions to cations, so they compare only between sites with like neighbours, and to about 0.03 electron. A positive imbalance makes Vzz more positive, but uneven p orbitals, which aren't counted, often outweigh it.", "The gradient at Ir1 and Ir2 is less sure than the known error says.", "At Ti, Co, Cu and In, a coarser mesh of k-points may change the gradient by up to a quarter, or by 0.04 × 10²¹ V/m² where it is small.", "Where the asymmetry is near 1, Vzz's sign and axis say little."]}, "run_times": {"this_property": ["r²SCAN single point with electric field gradients (16 atoms, 700 k-points, spin-polarised): 2.0 min on 16 vCPUs (Intel Xeon).", "r²SCAN single point with electric field gradients on a coarser k-mesh as a check (16 atoms, 360 k-points, spin-polarised): 3.1 min on 4 vCPUs (Intel Xeon).", "r²SCAN single point (16 atoms, 360 k-points, spin-polarised): 61 s on 16 vCPUs (Intel Xeon).", "Together these used 61 vCPU-minutes."]}}